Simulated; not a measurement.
{"formula": "Ba2InBiSb", "space_group": "P2_1/m", "property": "plasma frequency and Fermi velocity", "method": {"name": "r²SCAN+rVV10", "program": "The DFT code and BoltzTraP2 26.3.1", "known_error": "In our tests on 28 metals, its plasma frequencies missed the measured ones by 13% in the median and were mostly too high, most of all in the magnets Fe and FeSn, at 1.7 and 2.6 times the measured."}, "notes": ["BoltzTraP2 interpolated the bands from 396 irreducible k-points. The sums over the Fermi surface are at 300 K, without spin–orbit coupling. The plasma frequency is Drude's, unscreened. All electrons are taken to have one mean free path λ, which isn't calculated. Correlations that make electrons heavier are left out."], "caution": "Some of these results are doubtful; see the notes after them.", "structure": {"cell": {"a": 8.372, "b": 5.538, "c": 8.452, "beta": 91.54}, "sites": [["Ba", "2e", 0.0104, 0.25, 0.2546], ["Ba", "2e", 0.518, 0.25, 0.3116], ["In", "2e", 0.3308, 0.25, 0.9373], ["Bi", "2e", 0.7174, 0.25, 0.9154], ["Sb", "2e", 0.227, 0.25, 0.6116]], "relaxed_in": "r²SCAN+rVV10", "starting_structure": "a calculated one from the Alexandria database"}, "values": {"plasma_frequency_eV": 2.54, "rms_fermi_velocity_1e5_m_per_s": 7.33, "resistivity_times_mean_free_path_1e-16_ohm_m2": 63.6, "lowest_plasma_frequency_eV": 0.66, "highest_plasma_frequency_eV": 4.27, "resistivity_times_mean_free_path_along_best_axis_1e-16_ohm_m2": 23.9, "resistivity_times_mean_free_path_along_worst_axis_1e-16_ohm_m2": 483}, "ground_state": {"method": "r²SCAN+rVV10", "program": "dft", "energy_above_hull_meV_per_atom": 55, "magnetic_order": "none"}, "notes_on_the_results": {"notes": ["The plasma frequency is 4.27 eV along b, 0.78 at 6° from [101] and 0.66 at 5° from [10−1], with a root mean square of 2.54. On their own k-mesh, these sums have 0.18 states per eV and atom at the Fermi level.", "The resistivity times λ is 23.9 × 10⁻¹⁶ Ω m² along b, 300 at 11° from [101] and 483 at 10° from [10−1], with a harmonic mean of 63.6.", "Its free electrons move almost only along one direction. Such a metal often opens a gap by a Peierls distortion, which needs a larger cell or less symmetry than the relaxation allows."]}, "run_times": {"this_property": ["r²SCAN+rVV10 single point with band energies, 5 runs (10 atoms, 128 k-points): from 16 s (bands at 154 k-points) to 31 s (bands at 320 k-points) on 16 vCPUs, summing to 2.0 min.", "BoltzTraP2, band interpolation and Boltzmann transport, 3 runs (10 atoms, 3 bands): from 2 s (154 irreducible k-points) to 3 s (396 irreducible k-points) on 4 vCPUs (AMD EPYC), summing to 8 s.", "Together these used 33 vCPU-minutes."]}}